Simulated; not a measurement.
{"formula": "Ba4Bi3FeO12", "space_group": "Im-3m", "property": "optical response and colour of a metal", "method": {"name": "r²SCAN+U (U = 2.5 eV on Fe)", "program": "dft", "known_error": "In our tests on 21 metals, its reflectance near 633 nm missed the measured one by 4 percentage points in the median, but by 19 to 28 in copper, TiN and AuAl₂, and in an earlier test by 38 in VN."}, "notes": ["The spectrum is that of independent particles, without local fields or spin–orbit coupling. The free electrons' damping isn't calculated, but taken as 0.1 eV. The transitions between bands are smeared by 0.1 eV, and their lifetimes, which would smooth peaks and dips, are left out.", "A reflectance is a flat surface's at normal incidence, and the colour is that of its mirror reflection in daylight. They and ε are means over polarisations. The film is free-standing and has that mean ε, and the sunlight is AM1.5G. The sphere is far smaller than the wavelength, and a value for a range is a mean over photon energy.", "These are the figures of the magnetic order that is given, and can change much with that order. The plasma energy and colour can be far off if the moments are false.", "The lowest plasmon is taken as the first energy at which ε₁ rises through zero with an ε₂ under 2, or under 5 if that zero is sharp.", "The remaining notes are on the crystal's structure and ground state.", "r²SCAN+U can choose the wrong magnetic order, or give one to a crystal that really has none."], "caution": "The crystal's structure or ground state is in some doubt; see the notes after the results.", "values": {"unscreened_plasma_energy_of_free_electrons_eV": 2.34, "lowest_plasmon_eV": null, "interband_onset_eV": null, "reflectance_percent": {"450 nm": 21, "550 nm": 20, "633 nm": 19, "650 nm": 19}, "permittivity_at_633_nm": {"ε1": 4.8, "ε2": 3.2}, "interband_ε2": {"0.5 eV": 1.7, "0.75 eV": 4.0, "1 eV": 2.9, "1.25 eV": 1.8, "1.5 eV": 1.7, "2 eV": 3.1, "3 eV": 4.0, "5 eV": 1.8}, "colour_CIELAB": {"L*": 52, "a*": -1, "b*": -2, "C*": 2}, "sunlight_absorbed_by_an_opaque_piece_percent": 78, "daylight_through_a_10_nm_film_percent": 68, "absorption_of_a_small_sphere_in_water_um2_per_um3": {"400 to 700 nm": 12, "700 to 1350 nm": 8.0}, "mean_interband_ε2_from_800_to_2500_nm": 2.6}, "structure": {"cell": {"a": 8.511}, "sites": [["Ba", "8c", 0.25, 0.25, 0.25], ["Bi", "6b", 0, 0.5, 0.5], ["Fe", "2a", 0, 0, 0], ["O", "12d", 0.25, 0, 0.5], ["O", "12e", 0.2424, 0, 0]], "relaxed_in": "r²SCAN+U (U = 2.5 eV on Fe)", "starting_structure": "a calculated one from the Alexandria database"}, "ground_state": {"method": "r²SCAN+U", "program": "dft", "energy_above_hull_meV_per_atom": 31, "magnetic_order": "ferromagnetic"}, "notes_on_the_results": {"notes": ["The mean ε₁ first rises through zero at 1.00 eV, but with an ε₂ of 3.5 that is too damped to count as a plasmon. With such a loss a zero counts only if its width is under a fifth of its energy, and this one's width is 0.70 eV. The mean ε has no plasmon up to 23 eV.", "Up to 8 eV, the mean ε₂ of the transitions between bands has local peaks of 4.4 at 0.8 eV, 4.2 at 2.9 eV and 4.3 at 7.2 eV. It is already over 1 at 0.3 eV, the lowest energy that is looked at, so no onset is given.", "Between 0.5 and 5 eV, a small sphere of it in water absorbs with its most prominent peak at 4.04 eV, where its cross-section for each volume is 27 μm² per μm³ and ε is 2.8 + 3.1i. The sphere's plasmon needs ε₁ near −3.5 and a small ε₂.", "The remaining notes are on the crystal's structure and ground state.", "The crystal comes out as a metal with its U, which suits insulators: a U favours moments, and an order of charges or orbitals that would open a gap can be missed.", "Spin–orbit coupling takes the ground state's density of states at the Fermi level from 0.11 to 0.06 per eV per atom."]}, "run_times": {"this_property": ["r²SCAN+U single point with independent-particle optics (20 atoms, 256 k-points, 207 bands, k·p interpolation between the k-points, spin-polarised): 68 s on 16 vCPUs (AMD EPYC)."]}}